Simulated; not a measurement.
{"formula": "CeZn3", "space_group": "Pnma", "property": "electric field gradients and quadrupole couplings", "method": {"name": "r²SCAN", "program": "dft", "known_error": "In our tests on 74 crystals, none a known magnet or with a U, 83 quadrupole couplings lay typically 10% from the measured ones, but small ones can be far off, and in four salts with nearly degenerate d orbitals Fe's Mössbauer splittings were mostly 1.6 to 3 times too large."}, "notes": ["The gradients are for atoms at rest. Vzz is the tensor's principal value of largest size. A coupling is the size of eQVzz/h, for the isotope's tabulated quadrupole moment Q (Stone, IAEA, INDC(NDS)-0833, 2021). A site's number counts its element's sites in the structure's order.", "Spin–orbit coupling is left out, which can move the gradients at and beside Ce. In our tests it moved some heavy elements' by next to nothing, and Bi's in Bi₂Se₃ by over half.", "The gradients are those of the magnetic state, whose order, uneven filling of the orbitals or slight distortion can give a site a gradient or an asymmetry that the structure's symmetry forbids. Where it makes a site's atoms differ, the largest is given. An NQR line leaves out the hyperfine field of that order, which would split it.", "The remaining notes are on the crystal's structure and ground state.", "r²SCAN leaves the 4f electron of trivalent Ce at the Fermi level, which can make an insulator a metal. A partly filled 4f shell has several states in r²SCAN, and a calculation can end in one that is up to 0.1 eV per atom above the lowest.", "r²SCAN can give a metal moments that are too large, or that the real one lacks, and can choose the wrong order."], "caution": "Some of these results are doubtful; see the notes after them.", "structure": {"cell": {"a": 6.559, "b": 4.57, "c": 10.289}, "sites": [["Ce", "4c", 0.2417, 0.25, 0.1516], ["Zn", "4c", 0.0704, 0.25, 0.8627], ["Zn", "4c", 0.2592, 0.25, 0.4531], ["Zn", "4c", 0.4498, 0.25, 0.8773]], "relaxed_in": "r²SCAN", "starting_structure": "a calculated one from the Materials Project"}, "values": {"sites": {"Ce": {"Vzz_1e21_V_per_m2": null}, "Zn1": {"Vzz_1e21_V_per_m2": 1.73, "asymmetry": 0.91, "Vzz_axis": "towards a neighbouring Zn", "isotope": "67Zn", "quadrupole_coupling_size_MHz": 5.09, "highest_NQR_line_MHz": 1.37}, "Zn2": {"Vzz_1e21_V_per_m2": 1.83, "asymmetry": 0.4, "Vzz_axis": "towards a neighbouring Zn", "isotope": "67Zn", "quadrupole_coupling_size_MHz": 5.39, "highest_NQR_line_MHz": 1.57}, "Zn3": {"Vzz_1e21_V_per_m2": 2.68, "asymmetry": 0.59, "Vzz_axis": "along b", "isotope": "67Zn", "quadrupole_coupling_size_MHz": 7.92, "highest_NQR_line_MHz": 2.24}}}, "ground_state": {"method": "r²SCAN", "program": "dft", "energy_above_hull_meV_per_atom": 6, "magnetic_order": "antiferromagnetic"}, "notes_on_the_results": {"notes": ["In 10²¹ V/m², Vzz comes out as +5.3 (asymmetry 0.74) at Ce. That isn't given as a value, since the f shell may be partly filled, and this calculation can't be relied on for which of its orbitals are filled.", "Where the asymmetry is near 1, Vzz's sign and axis say little."]}, "run_times": {"this_property": ["r²SCAN single point with electric field gradients, 2 runs (32 atoms, spin-polarised): 5.2 min (90 k-points) and 7.9 min (180 k-points) on 16 vCPUs (AMD EPYC)."]}}